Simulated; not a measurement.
{"material": "amorphous SiO₂/largely crystalline HfO₂ with an oxide layer of 75% Gd and 25% Be", "family": "dipole layers between amorphous silica and largely crystalline hafnia", "design": {"dopant": "Be", "codopant": "Gd", "share": 75}, "added_cations_1e14_per_cm2": {"Be": 1.81, "Gd": 5.44}, "method": "Learned potentials made this structure. NEP89 quenched the two films, and PET-MAD relaxed them, and then, with every mass set to 25 u, melted the middle of the stack at 5000 K, held it at 3200 K for 4.5 ps, cooled it to 1400 K in 9 ps and then to 100 K, and relaxed it. r²SCAN in VASP at 420 eV (PAW, Γ point, dipole correction) then relaxed it for up to 12 steps, towards 0.12 eV/Å. Atoms tagged 0 stayed where the potentials put them, and those tagged 2 moved as one body. A threshold shift is the vacuum step of a blank, which is the same stack with a layer of HfO₂, less this stack's. The learned potential is poor for open 4f shells, so it melted Y in place of Gd, and only the DFT relaxation tells the two apart. There Gd is trivalent, with its 4f electrons held in the core, so their levels are left out of the gap. Our DFT code has no PAW file of Eu, Gd or Yb with 4f in the core, so VASP calculated these cells. The undoped ones are our DFT code's.", "check_against_measurements": "This method missed its check: for six elements, differences between mean shifts were 0.32 V off, where 0.25 was allowed and predicting no change gives 0.44. That supports a large change's direction, and not its size. The other quantities are unchecked. No measured shift was compared for Be. Measured with Gd alone, in other stacks: about −0.35 V from a cap of unknown dose, though +0.11 V without the gate's silicon overlayer (Caraveo-Frescas et al., Applied Physics Letters, 2012).", "limits": "There is no silicon channel, gate metal or fixed charge, and the layer was put at the interface by hand. The potentials have no explicit long-range electrostatics. PET-MAD's energies favour large dipoles more than r²SCAN's do, so it probably exaggerates differences between layers. The slab's free faces can set its gap. The melt's height is fixed by an assumed volume for each oxide, which the added thickness mostly repeats.", "note": "This is one small glass. Its step scatters from glass to glass by 0.6 to 1.2 V, depending on the layer, so only the mean of many is a prediction. A state's shares are of its weight inside VASP's PAW spheres, and another division would give other shares.", "zero_of_the_shifts": "The blank only adds HfO₂ to HfO₂, which should shift nothing, yet its vacuum step lies 0.26 ± 0.05 V from that of the stack with no layer, for an unknown cause. So the zero of these shifts is unsure by about that much, and those from the blank were mostly more negative than the measured ones.", "threshold_shift_of_all_cells_V": {"mean": -0.339, "standard_error": 0.062, "cells": 125, "mean_from_the_stack_with_no_layer": -0.072}, "r2SCAN": {"vacuum_step_hafnia_less_silica_eV": -1.454, "slab_gap_eV": 3.985, "highest_filled_state_shares": {"Si": 0.0, "O": 0.92, "Hf": 0.05, "Gd": 0.03, "Be": 0.0}, "lowest_empty_state_shares": {"Si": 0.0, "O": 0.15, "Hf": 0.84, "Gd": 0.01, "Be": 0.0}, "threshold_shift_V": -0.463, "largest_force_left_eV_per_angstrom": 0.124, "dopants": {"Be": {"effective_coordination_number": 2.97, "oxygen_bond_angstrom": 1.562, "share_of_its_oxygens_on_Si": 0.33, "share_of_its_oxygens_on_Hf": 0.5}, "Gd": {"effective_coordination_number": 4.92, "oxygen_bond_angstrom": 2.285, "share_of_its_oxygens_on_Si": 0.42, "share_of_its_oxygens_on_Hf": 0.62}}, "Si_O_Si_bridges": 40, "oxygens_on_one_Si": 16, "O_O_bonds": 0}, "structure_from_the_learned_potentials": {"cell_angstrom": [10.5, 10.5, 29.0], "elements": "Si Si O O Si O Si O O O O O Si O O O Si O O O O Si O O Si O O O O O Si O O O O O O Si O O Si O O O Si O O O O O O Si O Si O O O Si O Si Si O Si Si Si Si Si O Si O Si O O O O Hf O Hf O O Hf O O Hf Hf Hf O Hf Hf O Hf O O O O O O O O Hf Hf O O O Hf Hf O Hf O O O O O Hf O O Hf Hf O O O Hf O O O O O Hf O O O Hf Hf O O O O Hf Hf Hf O O O O Gd O O O Gd O Gd Gd Be O Be Gd O O O O O Gd O", "tags": "1110110010101001010011110011100110001110111001110010000001111010000001102221222211111211211112222121222122122211211222111121112111222122112121211111111111111111111", "positions_angstrom": [[10.267, 5.467, 16.467], [1.016, 4.964, 11.724], [9.282, 7.552, 10.281], [8.092, 8.083, 7.95], [0.291, 2.979, 9.297], [9.366, 7.69, 13.168], [3.524, 4.917, 7.976], [3.116, 3.634, 7.032], [2.925, 0.298, 10.905], [4.098, 6.416, 5.484], [2.342, 4.388, 12.518], [0.769, 2.7, 6.055], [2.592, 0.14, 12.494], [2.774, 8.664, 6.454], [2.64, 6.227, 7.617], [7.642, 1.439, 9.902], [5.498, 5.743, 6.116], [0.712, 4.317, 10.214], [1.29, 6.825, 5.528], [4.812, 10.078, 6.048], [4.873, 8.943, 10.481], [4.835, 3.646, 10.19], [10.361, 4.497, 12.785], [0.432, 4.129, 15.759], [6.309, 0.128, 6.242], [5.06, 5.32, 7.623], [5.866, 3.073, 16.287], [1.233, 6.591, 11.663], [3.542, 4.388, 9.51], [6.863, 2.955, 7.686], [2.055, 2.389, 7.011], [5.22, 2.235, 9.49], [2.335, 8.386, 10.073], [10.346, 6.828, 7.869], [1.585, 2.335, 8.569], [8.13, 5.674, 8.964], [1.267, 0.873, 13.016], [8.653, 2.164, 10.921], [4.601, 3.513, 11.788], [6.619, 6.899, 6.06], [8.062, 1.326, 13.937], [10.158, 1.96, 10.377], [7.504, 6.057, 11.691], [3.594, 10.123, 8.483], [2.75, 7.057, 6.223], [8.316, 3.751, 10.879], [6.021, 4.724, 10.034], [7.823, 9.136, 11.836], [6.418, 1.572, 5.483], [9.166, 7.465, 5.628], [8.659, 1.66, 12.447], [3.431, 10.082, 6.877], [10.021, 4.987, 6.118], [7.791, 7.989, 6.343], [2.642, 0.963, 6.513], [6.151, 4.342, 5.509], [6.517, 0.387, 7.827], [1.573, 8.187, 11.482], [8.437, 10.258, 14.266], [3.495, 9.566, 9.984], [3.95, 4.664, 12.768], [9.66, 3.036, 8.038], [7.539, 5.077, 10.381], [9.029, 7.041, 8.79], [10.364, 6.546, 6.258], [6.956, 3.012, 6.052], [6.589, 1.735, 8.713], [8.534, 3.008, 5.656], [9.867, 3.431, 6.463], [8.838, 2.39, 14.919], [9.255, 8.39, 11.689], [7.341, 9.453, 5.79], [6.019, 7.317, 23.511], [8.411, 9.066, 21.504], [3.211, 0.316, 23.458], [4.67, 1.949, 14.652], [5.69, 2.067, 21.7], [9.828, 0.313, 21.989], [6.018, 0.317, 23.511], [3.162, 9.068, 21.501], [0.928, 5.784, 19.563], [4.38, 4.143, 14.283], [2.304, 4.278, 19.196], [2.746, 1.856, 19.444], [2.089, 3.662, 17.067], [7.163, 9.066, 23.088], [4.623, 7.309, 19.809], [10.266, 0.77, 17.965], [4.577, 7.317, 21.984], [4.511, 0.386, 15.823], [3.371, 8.919, 19.302], [7.548, 7.216, 18.503], [5.899, 5.467, 18.003], [5.69, 5.566, 21.699], [3.161, 2.068, 21.502], [0.769, 0.313, 23.514], [3.161, 5.57, 21.502], [9.94, 6.661, 15.464], [8.459, 3.818, 23.463], [8.189, 5.307, 19.27], [1.914, 5.564, 23.089], [6.018, 3.818, 23.513], [0.439, 9.065, 21.701], [0.952, 2.399, 18.279], [7.164, 5.566, 23.089], [1.914, 2.064, 23.089], [2.502, 8.935, 12.647], [7.163, 2.066, 23.089], [0.769, 3.815, 23.517], [3.21, 3.816, 23.457], [5.634, 7.122, 16.198], [3.481, 2.169, 17.712], [8.411, 2.068, 21.505], [5.392, 5.081, 15.92], [1.872, 0.056, 18.62], [3.211, 7.317, 23.46], [9.827, 7.314, 21.989], [4.578, 3.818, 21.985], [7.394, 3.569, 18.756], [9.853, 4.317, 19.859], [3.6, 5.025, 17.03], [4.135, 5.388, 19.087], [0.439, 5.564, 21.702], [6.491, 1.585, 13.966], [7.006, 10.001, 19.058], [9.749, 7.083, 19.857], [0.438, 2.065, 21.704], [7.812, 3.289, 16.624], [3.788, 9.117, 17.427], [4.137, 0.357, 19.9], [0.771, 7.314, 23.514], [1.916, 9.063, 23.088], [9.827, 3.814, 21.99], [8.944, 4.967, 17.305], [8.46, 7.317, 23.464], [8.46, 0.315, 23.462], [4.661, 3.728, 19.942], [8.547, 8.879, 19.185], [4.578, 0.318, 21.986], [2.61, 0.297, 16.607], [5.689, 9.067, 21.698], [9.522, 0.284, 19.831], [8.411, 5.568, 21.504], [9.663, 9.289, 17.504], [0.601, 2.467, 14.205], [0.213, 9.099, 11.558], [2.131, 9.202, 15.445], [0.915, 5.708, 17.554], [4.471, 8.756, 15.244], [7.324, 4.911, 15.195], [10.407, 9.034, 15.312], [7.325, 1.525, 19.548], [7.458, 9.346, 13.382], [8.514, 1.629, 17.558], [6.318, 6.928, 17.61], [5.855, 7.695, 11.82], [2.531, 2.354, 15.431], [0.534, 0.65, 16.057], [6.108, 8.708, 13.731], [2.107, 7.322, 19.396], [3.852, 0.733, 13.314], [8.73, 5.705, 13.647], [4.446, 6.167, 12.597]]}, "structure_after_r2SCAN": {"cell_angstrom": [10.5, 10.5, 29.0], "elements": "Si Si O O Si O Si O O O O O Si O O O Si O O O O Si O O Si O O O O O Si O O O O O O Si O O Si O O O Si O O O O O O Si O Si O O O Si O Si Si O Si Si Si Si Si O Si O Si O O O O Hf O Hf O O Hf O O Hf Hf Hf O Hf Hf O Hf O O O O O O O O Hf Hf O O O Hf Hf O Hf O O O O O Hf O O Hf Hf O O O Hf O O O O O Hf O O O Hf Hf O O O O Hf Hf Hf O O O O Gd O O O Gd O Gd Gd Be O Be Gd O O O O O Gd O", "tags": "1110110010101001010011110011100110001110111001110010000001111010000001102221222211111211211112222121222122122211211222111121112111222122112121211111111111111111111", "positions_angstrom": [[10.203, 5.224, 16.338], [0.971, 4.879, 11.693], [9.314, 7.513, 10.276], [8.092, 8.083, 7.95], [0.282, 2.959, 9.282], [9.258, 7.604, 13.169], [3.524, 4.917, 7.976], [3.116, 3.634, 7.032], [2.849, 0.185, 10.833], [4.098, 6.416, 5.484], [2.29, 4.277, 12.457], [0.769, 2.7, 6.055], [2.576, -0.001, 12.421], [2.774, 8.664, 6.454], [2.64, 6.227, 7.617], [7.643, 1.389, 9.882], [5.498, 5.743, 6.116], [0.68, 4.304, 10.166], [1.29, 6.825, 5.528], [4.812, 10.078, 6.048], [4.795, 8.797, 10.386], [4.817, 3.631, 10.173], [10.3, 4.376, 12.708], [0.384, 3.918, 15.608], [6.309, 0.128, 6.242], [5.06, 5.32, 7.623], [5.747, 2.84, 16.203], [1.196, 6.499, 11.662], [3.528, 4.389, 9.508], [6.863, 2.955, 7.686], [2.055, 2.389, 7.011], [5.217, 2.226, 9.478], [2.24, 8.298, 10.0], [10.346, 6.828, 7.869], [1.585, 2.335, 8.569], [8.13, 5.674, 8.964], [1.219, 0.639, 12.953], [8.65, 2.116, 10.894], [4.593, 3.482, 11.763], [6.619, 6.899, 6.06], [7.944, 1.22, 13.854], [10.163, 1.934, 10.366], [7.503, 6.008, 11.638], [3.594, 10.123, 8.483], [2.75, 7.057, 6.223], [8.277, 3.694, 10.838], [5.991, 4.725, 10.019], [7.78, 9.067, 11.766], [6.418, 1.572, 5.483], [9.166, 7.465, 5.628], [8.653, 1.599, 12.417], [3.431, 10.082, 6.877], [10.021, 4.987, 6.118], [7.791, 7.989, 6.343], [2.642, 0.963, 6.513], [6.151, 4.342, 5.509], [6.517, 0.387, 7.827], [1.544, 8.078, 11.446], [8.315, 10.158, 14.167], [3.427, 9.459, 9.925], [3.875, 4.544, 12.779], [9.66, 3.036, 8.038], [7.527, 5.03, 10.336], [9.029, 7.041, 8.79], [10.364, 6.546, 6.258], [6.956, 3.012, 6.052], [6.589, 1.735, 8.713], [8.534, 3.008, 5.656], [9.867, 3.431, 6.463], [8.717, 2.254, 14.863], [9.211, 8.318, 11.691], [7.341, 9.453, 5.79], [5.879, 7.022, 23.301], [8.272, 8.771, 21.294], [3.072, 0.021, 23.249], [4.568, 1.757, 14.626], [5.55, 1.772, 21.49], [9.688, 0.018, 21.779], [5.879, 0.022, 23.302], [3.022, 8.773, 21.292], [0.838, 5.477, 19.416], [4.243, 3.934, 14.261], [2.198, 3.967, 19.05], [2.623, 1.583, 19.255], [1.985, 3.404, 16.923], [7.023, 8.771, 22.879], [4.497, 7.05, 19.617], [10.126, 0.527, 17.8], [4.437, 7.022, 21.775], [4.362, 0.119, 15.669], [3.221, 8.643, 19.113], [7.461, 6.956, 18.338], [5.799, 5.219, 17.902], [5.55, 5.271, 21.489], [3.021, 1.773, 21.292], [0.63, 0.018, 23.305], [3.021, 5.275, 21.292], [9.876, 6.436, 15.363], [8.32, 3.523, 23.253], [8.094, 5.074, 19.103], [1.775, 5.269, 22.88], [5.879, 3.523, 23.303], [0.3, 8.77, 21.492], [0.842, 2.138, 18.087], [7.024, 5.271, 22.88], [1.775, 1.769, 22.88], [2.567, 8.788, 12.559], [7.024, 1.771, 22.88], [0.629, 3.52, 23.308], [3.07, 3.522, 23.248], [5.493, 6.878, 16.105], [3.367, 1.896, 17.541], [8.271, 1.773, 21.295], [5.279, 4.858, 15.838], [1.738, -0.202, 18.455], [3.071, 7.022, 23.251], [9.687, 7.019, 21.78], [4.438, 3.523, 21.775], [7.309, 3.336, 18.611], [9.75, 4.038, 19.679], [3.493, 4.763, 16.933], [4.022, 5.109, 18.942], [0.299, 5.27, 21.493], [6.379, 1.483, 13.842], [6.909, 9.694, 18.793], [9.643, 6.786, 19.668], [0.299, 1.77, 21.495], [7.691, 3.075, 16.539], [3.596, 8.843, 17.243], [4.027, 0.07, 19.706], [0.631, 7.019, 23.304], [1.776, 8.768, 22.879], [9.687, 3.519, 21.78], [8.875, 4.717, 17.16], [8.32, 7.022, 23.254], [8.32, 0.02, 23.252], [4.548, 3.421, 19.75], [8.456, 8.616, 18.994], [4.439, 0.023, 21.777], [2.463, 0.04, 16.437], [5.55, 8.772, 21.489], [9.406, -0.006, 19.654], [8.271, 5.274, 21.295], [9.556, 9.061, 17.337], [0.456, 2.253, 14.06], [0.196, 8.99, 11.633], [1.98, 8.984, 15.258], [0.851, 5.437, 17.426], [4.297, 8.464, 15.064], [7.187, 4.7, 15.126], [10.256, 8.819, 15.116], [7.087, 1.248, 19.355], [7.357, 9.249, 13.291], [8.379, 1.376, 17.41], [6.199, 6.689, 17.502], [5.774, 7.543, 11.738], [2.424, 2.112, 15.294], [0.409, 0.443, 15.911], [6.033, 8.58, 13.632], [1.991, 7.03, 19.25], [3.826, 0.65, 13.183], [8.627, 5.537, 13.591], [4.37, 6.068, 12.747]]}, "run_times": ["melt and quench of 2 cells with the learned potential PET-MAD, 64 runs (163 atoms): 2,070 to 7,181 s each on 4 vCPUs (AMD EPYC, Intel Xeon).", "r²SCAN relaxation in VASP, 127 runs (163 atoms): 736 to 7,932 s each on 16 vCPUs (AMD EPYC, Intel Xeon).", "HSE06 single point in VASP, 4 runs (163 atoms): 1,262 to 3,246 s each on 16 vCPUs (AMD EPYC)."]}